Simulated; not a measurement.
{"property": "migration barrier of a dopant or an impurity", "host": "ZrSiO4", "host_structure": "zircon-type", "guest": "Ag", "defect": "interstitial Ag", "charge": 1, "unpaired_electrons": 0, "choice_of_charge": "A rough first look in r²SCAN tried the charges +2, +1 and 0. This one was taken as the lowest of those over part of the gap. It needn't be the stable one at a given Fermi level.", "definition": "The highest point of the lowest path that was found on which the guest can travel without end in at least one direction, counted from the defect's lowest form (a form is a relaxed local minimum), at a fixed charge and spin. As for diffusion in equilibrium, the path needn't pass through that form, though a guest that starts there has to get out of it first. The guest may take a host atom's site while that atom stays beside it (within 3.3 Å for the lowest form, unless the path has a lower one, and about 4.7 Å on the way, or 0.3 Å more in the larger cell). It leaves out the energy to form the defect, and any trapping at others.", "method": "Plane-wave PAW DFT in our DFT code, on the host's r²SCAN lattice, with the supercell fixed and all atoms free. Forms were relaxed from many starts and joined by climbing-image elastic bands, in r²SCAN at 420 eV, in 96 sites with one mean-value k-point. The search then went on from its low forms and hops in 324 sites with the Γ point. In all it took 62 relaxations and 29 bands in r²SCAN. r²SCAN's barrier is from single points on the deciding structures, at 520 eV with one mean-value k-point. HSE06's adds to each of those the change from r²SCAN to HSE06 in the 96-site cell, where both relaxed the forms and the bands. HSE06 had no search of its own. The barrier has no spin polarisation. Single points at 420 eV, with the searches' k-points, then tested the lowest form and the highest saddle against r²SCAN's triplet and, if that lay under 2.5 eV above, against a start with opposite spins. Warnings about magnetism can come from those. A charged cell has a uniform background, and no correction, which would nearly cancel in a barrier. There is no zero-point, thermal, spin–orbit or added dispersion term.", "known_errors": "Against measured barriers of interstitials, r²SCAN missed 13 in covalent semiconductors, mostly silicon, by 0.11 eV on average (at worst 0.75 too low); 5 of H, Li and He in TiO₂, SnO₂ and In₂O₃ by 0.42 eV on average (at worst 1.15 too low); and 10 loosely measured ones, most in nitrides, by 0.43 eV on average (at worst 1.15 too low). HSE06 did about as well. None was of a halogen or in HfO₂, ZrO₂ or Al₂O₃, and a measured barrier can include trapping or be along a harder direction. The search can miss a lower form or path. A second one, with other random starts and twice the effort, moved 3 of 97 barriers by over 0.1 eV. VASP, on the same structures, came within 0.02 eV of 18 r²SCAN barriers of closed-shell defects in hosts with a gap, on average, and 0.11 at worst.", "migration_barrier_eV": {"r2SCAN": 0.02, "HSE06": null}, "r2SCAN_barrier_is_for_travel": "along [0 0 1]", "why_null": {"HSE06": "In the smaller cell the highest point of its hop was an end that had to be held in place, so HSE06's change wasn't taken at a saddle."}, "directions": {"about": "These are r²SCAN's as relaxed, and those by extent count from form A. Directions and planes are in the conventional cell, and stand for their equivalents, which together may span more dimensions than one path does. All but the lowest had a lighter search, and so are upper bounds.", "r2SCAN_barriers_by_extent_of_travel_eV": {"along [0 0 1]": 0.02, "in all three dimensions": 2.59}}, "path": {"about": "Structures and energies here are r²SCAN's as relaxed, before the final single points, and energies count from form A. A letter stands for all of a form's copies by symmetry, and a hop may be taken either way. Up to five of the lowest forms are listed, with those on the path. Other atoms than those named may lie well off their sites.", "forms": {"A": {"r2SCAN_energy_eV": 0.0, "is": "Ag between the sites. Nearest to the guest are 4 O at 2.14 to 2.21 Å, 1 Si at 2.52 Å, 2 O at 2.60 to 2.62 Å and 1 Zr at 2.65 Å."}, "B": {"r2SCAN_energy_eV": 0.02, "is": "Ag between the sites. Nearest to the guest are 6 O at 2.12 to 2.47 Å and 2 Si at 2.59 Å."}, "C": {"r2SCAN_energy_eV": 1.42, "is": "Ag between the sites. Nearest to the guest are 4 O at 2.11 to 2.29 Å."}, "D": {"r2SCAN_energy_eV": 1.47, "is": "Ag between the sites. Nearest to the guest are 4 O at 2.07 to 2.27 Å."}, "E": {"r2SCAN_energy_eV": 1.87, "is": "Ag between the sites. Nearest to the guest are 4 O at 2.06 to 2.31 Å."}}, "hops": [{"hop": 1, "between": ["A", "B"], "largest_moves": "Ag by 0.8 Å", "r2SCAN_energies_along_it_eV": [0.0, 0.0, 0.01, 0.02, 0.02], "is_the_highest": true}], "a_sequence_of_hops_that_repeats": [1, 1], "at_the_highest_saddle": "Nearest to the guest are 6 O at 2.12 to 2.47 Å and 2 Si at 2.59 Å."}, "r2SCAN_as_relaxed_by_sites_in_the_supercell_eV": {"96": 0.03, "324": 0.02}, "structures": {"about": "The cells are the host's r²SCAN ones. The atoms are those within 4.5 Å of the guest, in Å from it, as r²SCAN relaxed them. The saddle needn't lie beside the lowest form.", "space_group": "I4_1/amd (141)", "conventional_cell_ang": [[6.624, 0.0, 0.0], [0.0, 6.624, 0.0], [0.0, 0.0, 5.988]], "supercell_ang": [[-9.935, 9.935, 8.982], [9.935, -9.935, 8.982], [9.935, 9.935, -8.982]], "lowest_form": ["Ag 0.00 0.00 0.00", "O -0.39 2.05 0.46", "O 2.05 -0.39 -0.50", "O -0.50 -1.87 1.04", "O -1.86 -0.50 -1.08", "Si -1.78 -1.78 -0.02", "O 1.74 0.50 1.87", "O 0.50 1.73 -1.91", "Zr 1.87 1.87 -0.02", "Si -1.64 1.80 1.49", "Si 1.80 -1.64 -1.53", "Zr 1.81 -1.68 1.51", "Zr -1.67 1.80 -1.55", "O -1.56 0.50 2.47", "O 0.50 -1.56 -2.51", "O -2.82 1.73 0.38", "O 1.74 -2.82 -0.42", "O -2.91 -1.70 1.10", "O -1.70 -2.92 -1.14", "O 0.50 -1.60 3.36", "Zr -1.63 -1.63 2.99", "O -1.59 0.50 -3.40", "Zr -1.63 -1.63 -3.03", "Si 1.73 1.71 2.97", "Si 1.71 1.73 -3.00", "O 1.80 2.95 1.91", "O 2.95 1.80 -1.95", "O 3.88 1.75 0.40", "O 1.75 3.87 -0.44", "O -1.69 2.95 2.61", "O 2.96 -1.69 -2.65", "O 3.85 -1.64 1.09", "O -1.64 3.84 -1.13", "O 0.49 1.73 4.02", "O 1.73 0.49 -4.05"], "highest_saddle": ["Ag 0.00 0.00 0.00", "O -0.45 2.05 0.29", "O -0.45 -2.05 -0.30", "O 1.91 -0.43 1.18", "O 1.90 0.44 -1.20", "O -1.63 -0.51 1.78", "O -1.62 0.51 -1.80", "Si -1.69 -1.81 0.76", "Si -1.69 1.81 -0.78", "Zr 1.89 1.79 0.77", "Zr 1.89 -1.78 -0.79", "O 0.54 1.64 2.60", "O 0.54 -1.64 -2.62", "Zr -1.61 1.71 2.25", "Zr -1.61 -1.71 -2.27", "Si 1.79 -1.67 2.24", "O -2.84 1.69 0.34", "O -2.85 -1.69 -0.36", "Si 1.79 1.67 -2.26", "O 1.79 -2.88 1.15", "O 1.80 2.89 -1.17", "O 0.52 -1.66 3.26", "O 0.52 1.66 -3.28", "O -1.70 -2.95 1.89", "O -1.70 2.95 -1.90", "O 3.89 1.70 0.34", "O 3.89 -1.69 -0.35", "O 2.98 1.71 2.67", "O 1.77 3.80 1.17", "O 1.77 -3.80 -1.19", "O 2.98 -1.71 -2.69", "Zr -1.58 -1.67 3.75", "Zr -1.58 1.68 -3.76", "Si 1.73 1.66 3.72", "O -1.56 0.44 4.13", "Si 1.73 -1.66 -3.74", "O -1.56 -0.44 -4.15"]}, "warnings_in_any_run_including_those_set_aside": {"cutoff_below_recommended": "The cutoff of 420 eV is below the recommended 500 eV.", "changed_orbitals": "An atom's p, d or f electrons moved to other orbitals or atoms between two SCF runs.", "barrier_in_doubt": "The path is highest at an end point, so it has no barrier, to the accuracy of force_tolerance.", "neb_end_point": "The last end point has a residual force of 0.21 eV/Å, so the barrier from this end point is underestimated."}, "run_times": ["a first look at one charge, with several r²SCAN relaxations side by side, in our DFT code (97 atoms): 434 s on 16 vCPUs (AMD EPYC).", "a stretch of the search, which is many r²SCAN relaxations and elastic bands, in our DFT code, 2 runs (97 to 325 atoms): 1,655 to 2,310 s each on 16 vCPUs (AMD EPYC).", "r²SCAN single point, in our DFT code, 2 runs (97 atoms): 21 to 22 s each on 16 vCPUs (AMD EPYC).", "r²SCAN single point, at the higher cutoff and on the finer mesh, in our DFT code, 3 runs (325 atoms): 102 to 124 s each on 16 vCPUs (AMD EPYC).", "relaxations in r²SCAN and then in HSE06, in our DFT code, 2 runs (97 atoms): 80 to 83 s each on 16 vCPUs (AMD EPYC).", "elastic bands in r²SCAN and then in HSE06, with their ends' relaxations, in our DFT code (97 atoms): 275 s on 16 vCPUs (AMD EPYC).", "HSE06 single point, in our DFT code (97 atoms): 47 s on 16 vCPUs (AMD EPYC).", "r²SCAN single points that test a closed shell against spin-polarised states, in our DFT code, 3 runs (97 to 325 atoms): 48 to 242 s each on 16 vCPUs (AMD EPYC)."]}